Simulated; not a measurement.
{"formula": "Cu2Ga2SeS3", "space_group": "C2", "property": "spin–orbit splittings at the band edges", "method": {"name": "r²SCAN with spin–orbit coupling", "program": "dft", "known_error": "In our tests on 11 semiconductors with no atom heavier than tellurium, r²SCAN's split-off energies were typically 5% under the measured ones (in Carrier and Wei, arXiv:cond-mat/0403409), while its gaps are usually too narrow, and its spin splittings have had only one test against measurement (Sakano et al., arXiv:1205.3005)."}, "notes": ["The bands, and so the gap, were made self-consistent with spin–orbit coupling, with no atom moved.", "Coordinates of k are in the reciprocal axes of the conventional cell.", "The remaining notes are on the crystal's structure and ground state.", "r²SCAN puts Cu's and Ag's filled d levels too high, so such a compound's gap is typically 0.6 to 1.1 eV too narrow, and can close."], "caution": "Some of these results are doubtful; see the notes after them.", "structure": {"cell": {"a": 11.927, "b": 5.38, "c": 5.398, "beta": 116.68}, "sites": [["Cu", "4c", 0.1324, 0, 0.868], ["Ga", "4c", 0.1267, 0.4803, 0.3825], ["Se", "2a", 0, 0.7442, 0], ["S", "2b", 0, 0.2351, 0.5], ["S", "4c", 0.2498, 0.2353, 0.2522]], "relaxed_in": "r²SCAN", "starting_structure": "a calculated one from the Open Quantum Materials Database"}, "values": {"r²SCAN_gap_without_the_coupling_eV": 1.07, "r²SCAN_gap_with_the_coupling_eV": 1.07, "valence_top_at": "near k = (0.01, 0, −0.01)", "conduction_bottom_at": "near k = (0.01, 0, −0.01)", "valence_spin_splitting_meV": 1, "valence_spin_splitting_coefficient_α_eV_Å": 0.08, "conduction_spin_splitting_meV": 1, "conduction_spin_splitting_coefficient_α_eV_Å": 0.13}, "measured": ["Measured on CuGaS1.5Se0.5 (alloy, I-42d): optical gap 2.14 eV (temperature not clearly stated, probably 77 K, absorption).", "Measured on CuGaS1.5Se0.5 (alloy, I-42d): optical gap 2.14 eV (absorption)."], "ground_state": {"method": "r²SCAN", "program": "dft", "energy_above_hull_meV_per_atom": 5, "magnetic_order": "none"}, "notes_on_the_results": {"notes": ["r²SCAN's gap with the coupling, 1.07 eV, is well under HSE06's with spin–orbit coupling, 1.94, which can make the spin splittings many times too large.", "Without the coupling, the valence edge at Γ has three levels within 178 meV. With it, the second pair of levels there lies 124 meV lower than the first, and the third 179 meV lower. The closest fit to one threefold level has a split-off energy of 13 meV. That doesn't count as a value, since unrelated levels can fit so small an energy by chance.", "Without the coupling, the conduction edge isn't a threefold level that lies clear of the other bands, so it gets no split-off energy.", "Spins at the valence edge: the band's two branches lie within 1 meV of each other. Near Γ they part by 2αk, with a linear coefficient α of 0.08 eV Å along [1 0 3] and next to nothing across it. The spins point towards the point or away from it, in a radial pattern, one way where k lies roughly along [1 0 3] and the other way where it lies across that. Their component along any one axis makes up at most 74% of their squared length, with each direction of k weighted by its splitting squared.", "Spins at the conduction edge: the band's two branches lie within 1 meV of each other. Near Γ they part by 2αk, with a linear coefficient α of 0.13 eV Å roughly along [1 0 3], 0.09 along [2 0 −3], and next to nothing at right angles to both. The spins circle round the point at right angles to k, in Rashba's pattern. Their component along any one axis makes up at most 65% of their squared length, with each direction of k weighted by its splitting squared."]}, "run_times": {"this_property": ["r²SCAN+SOC single point with band energies (8 atoms, 60 k-points, with a search for the band edges): 70 s on 16 vCPUs (Intel Xeon)."]}}